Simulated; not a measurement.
{"material": "amorphous SiO₂/largely crystalline HfO₂ with an oxide layer of 75% Mg and 25% Sc", "family": "dipole layers between amorphous silica and largely crystalline hafnia", "design": {"dopant": "Mg", "codopant": "Sc", "share": 25}, "added_cations_1e14_per_cm2": {"Mg": 5.44, "Sc": 1.81}, "method": "Learned potentials made this structure. NEP89 quenched the two films, and PET-MAD relaxed them, and then, with every mass set to 25 u, melted the middle of the stack at 5000 K, held it at 3200 K for 4.5 ps, cooled it to 1400 K in 9 ps and then to 100 K, and relaxed it. r²SCAN at 500 eV (PAW, Γ point, dipole correction) then relaxed it for up to 12 steps, towards 0.12 eV/Å. Atoms tagged 0 stayed where the potentials put them, and those tagged 2 moved as one body. The undoped stacks' and crystalline oxides' values were calculated beforehand in the DFT code, with the same PAW files. A threshold shift is the vacuum step of a blank, which is the same stack with a layer of HfO₂, less this stack's.", "check_against_measurements": "This method missed its check: for six elements, differences between mean shifts were 0.32 V off, where 0.25 was allowed and predicting no change gives 0.44. That supports a large change's direction, and not its size. The other quantities are unchecked. Measured with Sc alone, in other stacks: −0.05 V for a whole film of its oxide, with fixed charge taken out (Adachi et al., ECS Transactions 11(4), 157, 2007).", "limits": "There is no silicon channel, gate metal or fixed charge, and the layer was put at the interface by hand. The potentials have no explicit long-range electrostatics. PET-MAD's energies favour large dipoles more than r²SCAN's do, so it probably exaggerates differences between layers. The slab's free faces can set its gap. The melt's height is fixed by an assumed volume for each oxide, which the added thickness mostly repeats.", "note": "This is one small glass. Its step scatters from glass to glass by 0.6 to 1.2 V, depending on the layer, so only the mean of many is a prediction. A state's shares are as the DFT code divides it among the atoms, and another division would give other shares.", "zero_of_the_shifts": "The blank only adds HfO₂ to HfO₂, which should shift nothing, yet its vacuum step lies 0.26 ± 0.05 V from that of the stack with no layer, for an unknown cause. So the zero of these shifts is unsure by about that much, and those from the blank were mostly more negative than the measured ones.", "threshold_shift_of_all_cells_V": {"mean": -0.385, "standard_error": 0.079, "cells": 128, "mean_from_the_stack_with_no_layer": -0.121}, "r2SCAN": {"vacuum_step_hafnia_less_silica_eV": -0.182, "slab_gap_eV": 3.594, "highest_filled_state_shares": {"O": 0.94, "Si": 0.0, "Hf": 0.0, "Mg": 0.06, "Sc": 0.0}, "lowest_empty_state_shares": {"O": 0.33, "Si": 0.04, "Hf": 0.07, "Mg": 0.03, "Sc": 0.53}, "threshold_shift_V": -1.817, "largest_force_left_eV_per_angstrom": 0.224, "dopants": {"Mg": {"effective_coordination_number": 3.87, "oxygen_bond_angstrom": 1.997, "share_of_its_oxygens_on_Si": 0.42, "share_of_its_oxygens_on_Hf": 0.63}, "Sc": {"effective_coordination_number": 4.06, "oxygen_bond_angstrom": 2.057, "share_of_its_oxygens_on_Si": 0.67, "share_of_its_oxygens_on_Hf": 0.33}}, "Si_O_Si_bridges": 41, "oxygens_on_one_Si": 13, "O_O_bonds": 0}, "HSE06_on_that_structure": {"vacuum_step_hafnia_less_silica_eV": -0.292, "slab_gap_eV": 4.695}, "structure_from_the_learned_potentials": {"cell_angstrom": [10.5, 10.5, 28.0], "elements": "O O O O Si O O Si O O O Si O O Si O O Si O O O O O O O O O O Si O Si O Si O O Si O Si O O O O Si O Si O O Si O O Si Si Si O O Si O O O O O Si Si O Si Si O Si Si Si O O O O O O O O O O O Hf Hf O Hf Hf O O O O O O O O O O O O O Hf O Hf O Hf O O O Hf O O O O Hf O O O O O Hf O Hf O Hf Hf Hf Hf Hf Hf Hf Hf O O O Hf Hf O O Hf O O O Hf O Hf O O O O Mg O O Mg O O Mg Sc Sc Mg Mg Mg O", "tags": "10111101010011110011001101001001100010001001010101010111000000010100100111211111222121211122212122222212121112221111221211211111212212222222111211111111111111111", "positions_angstrom": [[1.711, 1.656, 14.08], [8.316, 8.392, 5.345], [0.102, 3.306, 12.028], [0.89, 1.858, 9.822], [10.1, 2.546, 10.748], [5.211, 4.837, 14.029], [6.318, 6.711, 5.166], [3.2, 1.868, 14.67], [1.421, 1.264, 5.42], [4.281, 2.294, 9.479], [6.534, 1.057, 5.845], [5.37, 5.598, 5.858], [5.125, 8.452, 11.016], [4.346, 4.973, 9.367], [8.899, 7.557, 10.72], [8.954, 1.476, 11.287], [9.181, 1.003, 5.487], [1.27, 0.757, 8.717], [4.058, 9.631, 13.229], [6.862, 2.839, 13.592], [0.269, 9.429, 5.621], [5.67, 9.144, 5.653], [5.598, 7.52, 13.323], [3.557, 7.539, 8.99], [2.613, 5.385, 7.461], [4.079, 7.027, 15.404], [7.86, 4.992, 8.023], [8.038, 2.604, 7.203], [4.109, 3.763, 10.435], [3.978, 0.631, 5.621], [2.709, 4.539, 6.077], [9.083, 6.187, 9.899], [3.723, 8.555, 10.248], [3.137, 3.019, 6.374], [5.168, 0.045, 7.919], [8.206, 8.943, 8.245], [1.185, 9.804, 9.421], [0.126, 0.5, 6.004], [1.202, 4.577, 5.485], [2.591, 0.856, 7.79], [1.973, 7.354, 18.607], [9.595, 8.329, 7.667], [6.825, 8.054, 5.928], [2.763, 3.947, 11.19], [2.78, 1.459, 6.29], [5.348, 3.657, 11.519], [8.992, 4.563, 5.683], [5.308, 6.447, 14.54], [10.44, 6.802, 5.693], [4.288, 2.324, 13.554], [10.389, 5.257, 6.166], [1.04, 9.128, 10.913], [3.793, 6.082, 8.302], [10.431, 7.997, 10.98], [9.416, 3.571, 9.663], [5.321, 8.996, 12.558], [3.939, 5.173, 5.189], [8.042, 10.459, 7.68], [7.034, 8.044, 7.557], [0.086, 0.824, 7.616], [4.993, 6.322, 7.259], [9.786, 8.22, 6.051], [7.77, 4.099, 6.673], [8.197, 8.757, 9.825], [9.235, 4.966, 8.892], [4.184, 0.81, 8.948], [6.305, 4.276, 6.015], [5.329, 0.082, 6.296], [5.418, 3.425, 13.13], [7.97, 1.132, 6.568], [10.423, 5.112, 7.8], [2.436, 8.337, 11.178], [3.081, 3.173, 15.644], [10.244, 3.426, 19.168], [5.946, 7.032, 22.779], [4.816, 0.133, 19.219], [4.905, 3.564, 19.239], [9.983, 1.548, 17.119], [7.48, 3.543, 18.954], [7.163, 0.008, 18.195], [8.709, 1.78, 21.017], [1.989, 8.777, 22.406], [4.575, 0.028, 21.306], [3.484, 0.499, 15.535], [9.823, 3.53, 21.306], [3.838, 3.61, 17.528], [5.987, 5.275, 20.823], [9.896, 6.987, 19.217], [9.29, 7.449, 14.669], [4.978, 1.876, 17.231], [8.388, 7.026, 22.832], [3.137, 0.028, 22.83], [3.46, 5.278, 21.018], [8.096, 5.196, 17.059], [0.696, 7.03, 22.778], [7.554, 2.234, 16.663], [5.946, 3.528, 22.781], [0.739, 8.776, 20.821], [3.137, 3.528, 22.834], [1.988, 5.278, 22.406], [8.388, 0.027, 22.83], [7.241, 8.777, 22.407], [9.127, 0.447, 14.388], [1.989, 1.776, 22.406], [4.919, 6.937, 19.098], [0.737, 5.278, 20.819], [10.053, 10.477, 19.305], [0.446, 8.689, 18.593], [2.55, 2.153, 18.222], [3.46, 1.779, 21.017], [8.711, 8.777, 21.017], [8.708, 5.279, 21.016], [8.617, 7.33, 16.552], [9.537, 9.158, 17.155], [1.757, 10.226, 18.058], [7.228, 7.345, 18.184], [8.388, 3.529, 22.833], [5.987, 1.77, 20.824], [6.479, 5.393, 18.657], [0.736, 1.769, 20.822], [0.603, 0.054, 13.942], [1.452, 8.997, 14.757], [7.24, 1.776, 22.408], [5.908, 8.796, 18.659], [3.592, 0.343, 17.576], [0.782, 5.666, 18.382], [0.705, 1.517, 18.714], [9.032, 3.411, 17.508], [4.574, 3.529, 21.31], [6.33, 1.862, 18.682], [3.137, 7.027, 22.831], [5.988, 8.776, 20.823], [7.443, 9.051, 15.747], [9.825, 0.029, 21.304], [7.24, 5.278, 22.408], [3.46, 8.778, 21.016], [0.697, 3.53, 22.775], [4.575, 7.03, 21.307], [5.947, 0.029, 22.779], [0.696, 0.028, 22.778], [2.594, 5.18, 17.434], [8.377, 0.178, 16.489], [0.181, 4.325, 16.847], [9.825, 7.028, 21.304], [0.734, 10.212, 12.052], [4.395, 8.956, 17.286], [1.419, 5.544, 14.063], [3.687, 10.19, 9.927], [0.683, 7.152, 14.821], [6.833, 6.412, 15.149], [8.102, 7.38, 12.06], [3.6, 6.997, 17.501], [5.439, 4.84, 17.036], [6.725, 9.841, 12.787], [1.638, 4.501, 15.609], [7.653, 8.061, 13.816], [7.871, 1.141, 12.854], [1.462, 4.499, 12.458], [3.454, 8.993, 14.923], [6.796, 4.37, 15.614], [0.164, 6.91, 16.837]]}, "structure_after_r2SCAN": {"cell_angstrom": [10.5, 10.5, 28.0], "elements": "O O O O Si O O Si O O O Si O O Si O O Si O O O O O O O O O O Si O Si O Si O O Si O Si O O O O Si O Si O O Si O O Si Si Si O O Si O O O O O Si Si O Si Si O Si Si Si O O O O O O O O O O O Hf Hf O Hf Hf O O O O O O O O O O O O O Hf O Hf O Hf O O O Hf O O O O Hf O O O O O Hf O Hf O Hf Hf Hf Hf Hf Hf Hf Hf O O O Hf Hf O O Hf O O O Hf O Hf O O O O Mg O O Mg O O Mg Sc Sc Mg Mg Mg O", "tags": "10111101010011110011001101001001100010001001010101010111000000010100100111211111222121211122212122222212121112221111221211211111212212222222111211111111111111111", "positions_angstrom": [[2.27, 1.768, 13.693], [8.316, 8.392, 5.345], [0.072, 2.955, 12.116], [0.924, 1.874, 9.793], [10.095, 2.452, 10.695], [5.378, 4.908, 13.466], [6.318, 6.711, 5.166], [3.78, 1.828, 14.307], [1.421, 1.264, 5.42], [4.415, 2.311, 9.288], [6.534, 1.057, 5.845], [5.37, 5.598, 5.858], [5.37, 8.493, 10.821], [4.316, 4.988, 9.377], [9.016, 7.576, 10.697], [8.931, 1.348, 11.016], [9.181, 1.003, 5.487], [1.27, 0.757, 8.717], [4.368, 9.768, 12.876], [7.332, 3.094, 13.395], [0.269, 9.429, 5.621], [5.67, 9.144, 5.653], [5.867, 7.693, 13.193], [3.612, 7.562, 8.969], [2.613, 5.385, 7.461], [4.348, 6.849, 15.074], [7.86, 4.992, 8.023], [8.038, 2.604, 7.203], [4.303, 3.676, 10.337], [3.978, 0.631, 5.621], [2.709, 4.539, 6.077], [9.083, 6.201, 9.875], [3.875, 8.574, 10.228], [3.137, 3.019, 6.374], [5.168, 0.045, 7.919], [8.206, 8.943, 8.245], [1.271, 9.776, 9.338], [0.126, 0.5, 6.004], [1.202, 4.577, 5.485], [2.591, 0.856, 7.79], [2.901, 7.182, 18.308], [9.595, 8.329, 7.667], [6.825, 8.054, 5.928], [3.037, 3.579, 11.22], [2.78, 1.459, 6.29], [5.717, 3.611, 11.184], [8.992, 4.563, 5.683], [5.595, 6.387, 14.15], [10.44, 6.802, 5.693], [4.923, 2.183, 13.208], [10.389, 5.257, 6.166], [1.186, 9.104, 10.831], [3.793, 6.082, 8.302], [10.571, 7.984, 10.864], [9.48, 3.609, 9.714], [5.685, 9.102, 12.341], [3.939, 5.173, 5.189], [8.042, 10.459, 7.68], [7.034, 8.044, 7.557], [0.086, 0.824, 7.616], [4.993, 6.322, 7.259], [9.786, 8.22, 6.051], [7.77, 4.099, 6.673], [8.257, 8.759, 9.824], [9.235, 4.966, 8.892], [4.198, 0.809, 8.926], [6.305, 4.276, 6.015], [5.329, 0.082, 6.296], [5.842, 3.47, 12.804], [7.97, 1.132, 6.568], [10.423, 5.112, 7.8], [2.582, 8.334, 11.16], [3.804, 3.153, 15.258], [11.151, 3.239, 18.746], [6.92, 6.865, 22.328], [5.778, -0.067, 18.747], [5.857, 3.396, 18.784], [10.986, 1.378, 16.595], [8.445, 3.436, 18.521], [8.203, -0.132, 18.099], [9.682, 1.614, 20.566], [2.962, 8.611, 21.955], [5.549, -0.138, 20.855], [3.982, 0.46, 15.186], [10.796, 3.364, 20.855], [4.76, 3.416, 17.065], [6.961, 5.108, 20.372], [10.822, 6.812, 18.683], [9.762, 7.282, 14.532], [5.902, 1.677, 16.746], [9.362, 6.86, 22.381], [4.11, -0.138, 22.379], [4.433, 5.112, 20.567], [9.036, 4.975, 16.416], [1.669, 6.864, 22.327], [8.488, 1.9, 16.482], [6.92, 3.361, 22.33], [1.712, 8.61, 20.37], [4.11, 3.361, 22.383], [2.962, 5.111, 21.955], [9.361, -0.139, 22.379], [8.214, 8.61, 21.956], [9.588, 0.26, 14.216], [2.962, 1.609, 21.955], [5.858, 6.79, 18.61], [1.71, 5.112, 20.368], [10.997, 10.361, 18.847], [1.478, 8.573, 18.248], [3.527, 1.975, 17.857], [4.433, 1.613, 20.566], [9.684, 8.611, 20.566], [9.682, 5.113, 20.565], [9.727, 7.053, 16.496], [10.566, 8.936, 16.794], [2.71, 10.066, 17.66], [8.237, 7.009, 17.963], [9.361, 3.363, 22.382], [6.96, 1.604, 20.373], [7.325, 5.18, 18.247], [1.71, 1.603, 20.371], [1.09, 0.145, 13.762], [1.872, 8.97, 14.317], [8.213, 1.61, 21.957], [6.947, 8.63, 18.022], [4.538, 0.176, 17.157], [1.777, 5.435, 18.078], [1.665, 1.393, 18.257], [9.96, 3.261, 17.058], [5.547, 3.363, 20.859], [7.27, 1.723, 18.247], [4.11, 6.861, 22.38], [6.961, 8.609, 20.372], [8.067, 8.831, 16.014], [10.799, -0.138, 20.854], [8.213, 5.111, 21.957], [4.433, 8.612, 20.565], [1.67, 3.364, 22.324], [5.548, 6.864, 20.856], [6.92, -0.137, 22.328], [1.669, -0.138, 22.327], [3.588, 5.031, 17.194], [9.313, -0.028, 16.381], [1.2, 4.118, 16.55], [10.799, 6.862, 20.853], [0.891, 10.265, 11.896], [5.284, 8.804, 16.78], [1.873, 5.342, 13.672], [3.74, 10.221, 9.948], [1.194, 7.031, 14.252], [7.113, 6.329, 14.735], [8.343, 7.432, 12.102], [4.455, 6.904, 17.169], [6.358, 4.591, 16.571], [7.072, 9.924, 12.687], [2.587, 4.792, 15.328], [8.034, 8.015, 13.926], [8.236, 1.138, 12.798], [1.725, 3.803, 12.556], [3.846, 8.93, 14.527], [7.638, 4.453, 15.041], [1.232, 6.614, 16.328]]}, "run_times": ["melt and quench of 2 cells with the learned potential PET-MAD, 64 runs (161 atoms): 1,972 to 5,791 s each on 4 vCPUs (AMD EPYC, Intel Xeon).", "r²SCAN relaxation, 128 runs (161 atoms): 85 to 767 s each on 16 vCPUs (AMD EPYC, Intel Xeon).", "HSE06 single point, 4 runs (161 atoms): 411 to 1,130 s each on 16 vCPUs (AMD EPYC, Intel Xeon)."]}